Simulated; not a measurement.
{"formula": "Ba2GaSbS5", "space_group": "Pnma", "property": "surface energy and band edges", "of": {"face": "(0 1 0)", "termination": "Ba, with S at 0.39 Å beneath it as cut"}, "method": {"name": "r²SCAN+rVV10 on a slab, with HSE06 for the band edges that are marked so", "program": "dft", "known_error": "In our tests on ten faces, ionisation energies were on average 0.4 eV off in HSE06 and 0.8 in r²SCAN, and up to 1.1 and 1.7 too low (MgO), and seven faces' affinities 0.3 and 0.4 eV off on average, and up to 0.9 and 1.2; the surface energy is untested."}, "notes": ["The cut parts a slightly buckled plane of atoms, and a face that ends in the whole plane can have very different values.", "The slab is bare and stoichiometric. A learned potential (PET-OMat) chose its cut and starting positions, from which r²SCAN+rVV10 relaxed it, with its middle held. A reconstruction may have been missed.", "The values leave out spin–orbit coupling.", "The remaining notes are on the crystal's structure and ground state.", "The gap in r²SCAN+rVV10 is typically 20 to 30% too narrow, by our tests."], "values": {"surface_energy_J_per_m2": 0.52, "ionisation_energy_eV": 3.89, "electron_affinity_eV": 1.35, "ionisation_energy_hse06_eV": 4.14, "electron_affinity_hse06_eV": 1.09, "gap_at_face_eV": 2.54, "tensile_surface_stress_averaged_over_directions_N_per_m": 0.0, "outer_atoms_move_out_from_slab_middle_A": {"Ba": -0.39}}, "structure": {"cell": {"a": 12.157, "b": 8.868, "c": 8.952}, "sites": [["Ba", "8d", 0.177, 0.0069, 0.1202], ["Ga", "4c", 0.4055, 0.25, 0.3286], ["Sb", "4c", 0.4772, 0.25, 0.9734], ["S", "4c", 0.008, 0.25, 0.967], ["S", "4c", 0.2254, 0.25, 0.3826], ["S", "4c", 0.2888, 0.25, 0.8808], ["S", "8d", 0.0543, 0.5509, 0.6727]], "relaxed_in": "r²SCAN+rVV10", "starting_structure": "a calculated one from the Materials Project", "slab": {"atoms": 108, "thickness_A": 26.6, "surface_cell": {"a": 8.95, "b": 12.16, "gamma": 90.0}}}, "ground_state": {"method": "r²SCAN+rVV10", "program": "dft", "energy_above_hull_meV_per_atom": 0, "magnetic_order": "none"}, "notes_on_the_results": {"notes": ["The cut breaks 11.0 Ba–S (3.29 to 3.34 Å) bonds per nm², besides 3.7 Sb–S (3.12 Å) contacts, for the two new faces together."]}, "run_times": {"this_property": ["The learned potential PET-OMat, first guess at the structure, which DFT may not use (36 atoms): 24 s on 4 vCPUs (AMD EPYC).", "The learned potential PET-OMat, screening and relaxations of candidate slabs, 3 runs (at most 128 atoms): from 60 s (1 face) to 6.1 min (12 faces) on 16 vCPUs (AMD EPYC), summing to 8.2 min.", "r²SCAN+rVV10 relaxation in a fixed cell (72 atoms, 4 k-points, cell with vacuum, 6 steps): 2.1 min on 16 vCPUs (Intel Xeon).", "r²SCAN+rVV10 single point, 4 runs: from 26 s (36 atoms, 18 k-points) to 3.8 min (72 atoms, 4 k-points, cell with vacuum) on 4 vCPUs (Intel Xeon), summing to 5.7 min.", "r²SCAN+rVV10 relaxation in a fixed cell, 5 runs (4 k-points, cell with vacuum): from 24 s (36 atoms, 5 steps) to 70 s (108 atoms, 5 steps) on 16 vCPUs (AMD EPYC), summing to 4.5 min.", "r²SCAN+rVV10 single point, 8 runs (cell with vacuum): from 11 s (72 atoms, 2 k-points) to 72 s (108 atoms, 4 k-points) on 16 vCPUs (AMD EPYC), summing to 4.1 min.", "r²SCAN+rVV10 single point with band energies, 4 runs: from 10 s (36 atoms, 18 k-points, bands at 1 k-point) to 3.1 min (108 atoms, 4 k-points, bands at 12 k-points, cell with vacuum) on 16 vCPUs (AMD EPYC), summing to 6.8 min.", "r²SCAN+rVV10 single point with band energies (36 atoms, 8 k-points, bands at 1 k-point): 21 s on 4 vCPUs (AMD EPYC).", "HSE06 single point with band energies (36 atoms, 8 k-points, bands at 4 k-points): 32 s on 32 vCPUs (AMD EPYC).", "HSE06 single point, 3 runs (cell with vacuum): from 57 s (72 atoms, 1 k-point) to 95 s (72 atoms, 2 k-points) on 16 vCPUs (AMD EPYC), summing to 3.5 min.", "Together these used 8.5 vCPU-hours.", "These runs were for 3 cuts of its faces together."]}}